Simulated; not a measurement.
{"formula": "Pb2MgNpO8", "space_group": "Cmmm", "property": "Mössbauer parameters", "of": {"nucleus": "237Np"}, "method": {"name": "r²SCAN", "program": "dft", "known_error": "In our tests its isomer shifts missed 6 measured ones by 6 mm/s on average, of a range of 92."}, "notes": ["The parameters are for atoms at rest. They are calculated with harder PAW data than usual. Velocities are for the γ ray of 59.54 keV. The coupling is eQVzz, for the ground level's tabulated quadrupole moment Q of +3886 mb (Stone, IAEA, INDC(NDS)-0833, 2021).", "The isomer shift is against NpAl₂, from the density at the nucleus by a straight line that is fitted to the measured shifts of 6 sites. So few sites, of which only one is in a metal, make the known error itself unsure. The one of Np(VI) was missed by 16 mm/s when it was left out of the fit. We haven't compared this nucleus's calculated couplings with measured ones.", "Spin–orbit coupling is left out, which can move the gradients at and beside Pb and Np. In our tests it moved some heavy elements' by next to nothing, and Bi's in Bi₂Se₃ by over half.", "The gradients are those of the magnetic state, whose order, uneven filling of the orbitals or slight distortion can give a site a gradient or an asymmetry that the structure's symmetry forbids.", "The line was fitted to shifts from −57 to +35 mm/s, so one outside that range may be further off.", "The remaining notes are on the crystal's structure and ground state.", "A partly filled 5f shell has several states in r²SCAN, and a calculation can end in one that is up to 0.1 eV per atom above the lowest, with another gap and another ranking of the magnetic orders.", "The ground state's moments on neptunium are the spins alone, without the orbital moments that spin–orbit coupling brings. The real moments on neptunium, and their order, may be quite different, or they may vanish.", "r²SCAN puts the filled 5f levels of neptunium too high and the empty ones too low, so the real gap may be much wider than r²SCAN's, as it was by 1.5 to 2 eV in our tests of three dioxides.", "With spin–orbit coupling a gap in r²SCAN is usually too narrow, so it needn't be nearer the real one than the gap without.", "r²SCAN can choose the wrong magnetic order, or give one to a crystal that really has none."], "values": {"sites": {"Np": {"isomer_shift_mm_per_s": -61, "quadrupole_coupling_mm_per_s": null}}}, "structure": {"cell": {"a": 7.081, "b": 7.076, "c": 6.492}, "sites": [["Pb", "4k", 0, 0, 0.2419], ["Mg", "2b", 0.5, 0, 0], ["Np", "2c", 0.5, 0, 0.5], ["O", "4g", 0.2023, 0, 0], ["O", "4h", 0.1933, 0, 0.5], ["O", "8n", 0, 0.3161, 0.2632]], "relaxed_in": "r²SCAN", "starting_structure": "a calculated one from the Alexandria database"}, "ground_state": {"method": "r²SCAN", "program": "dft", "energy_above_hull_meV_per_atom": 35, "magnetic_order": "antiferromagnetic"}, "notes_on_the_results": {"notes": ["At Np the calculation gives a quadrupole coupling eQVzz of +51.80 mm/s, from Vzz = +26.5 along b and η = 0.97, with Vzz in 10²¹ V/m².", "No quadrupole coupling is given as a value, since the f shell may be partly filled, and this calculation can't be relied on for which of its orbitals are filled.", "No hyperfine field is given, since at Np it usually comes mostly from the 5f electrons' orbital moment, which needs spin–orbit coupling."]}, "run_times": {"this_property": ["r²SCAN single point with electric field gradients (24 atoms, 128 k-points, spin-polarised, 800 eV cutoff): 3.5 min on 16 vCPUs (Intel Xeon)."]}}